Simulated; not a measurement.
{"formula": "PaMnH6", "space_group": "R-3m", "property": "band gap", "method": {"name": "HSE06, without phonons or spin–orbit coupling, but for the values that name the coupling", "program": "dft", "known_error": "In our three tests on gaps that end in an empty f level, HSE06 without spin–orbit coupling lay 0 to 1.1 eV above the measured optical gap."}, "notes": ["HSE06's band edges were sought on its k-mesh, at points where the ground state's bands lie at or near their edges, and where its own levels pointed to a narrower gap. So a place that symmetry doesn't fix is usually taken from those bands, and is only rough.", "The change that spin–orbit coupling makes to the gap is from HSE06 made self-consistent with it.", "Coordinates of k are in the reciprocal axes of the conventional cell.", "The remaining notes are on the crystal's structure and ground state.", "Few compounds of Pa have been made, so a missing competing phase is likelier than usual."], "values": {"band_gap_eV": 1.27, "gap_type": "indirect", "valence_top_at": "near k = (0, 0.43, 1.29)", "conduction_bottom_at": "Γ", "least_direct_gap_eV": 1.8, "least_direct_gap_at": "zone-boundary point k = (0, 0.5, 1)", "band_gap_with_spin_orbit_eV": 1.28, "least_direct_gap_with_spin_orbit_eV": 1.6}, "structure": {"cell": {"a": 4.264, "c": 10.683}, "sites": [["Pa", "3a", 0, 0, 0], ["Mn", "3b", 0, 0, 0.5], ["H", "18h", 0.1518, 0.8482, 0.2454]], "relaxed_in": "r²SCAN", "starting_structure": "a calculated one from the Alexandria database"}, "ground_state": {"method": "r²SCAN", "program": "dft", "energy_above_hull_meV_per_atom": 0, "band_gap_eV": 0.57, "band_gap_with_spin_orbit_eV": 0.57, "magnetic_order": "none"}, "run_times": {"this_property": ["HSE06 single point with band energies, 2 runs (8 atoms): 16 s (4×4×4 k-mesh, bands at 3 k-points) and 2.1 min (7×7×7 k-mesh, bands at 7 k-points) on 16 vCPUs (Intel Xeon).", "HSE06+SOC single point with band energies (8 atoms, 4×4×4 k-mesh, bands at 3 k-points): 21 s on 16 vCPUs (AMD EPYC).", "Together these used 43 vCPU-minutes."]}}